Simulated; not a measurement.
{"material": "amorphous C₆₇Si₂₂H₁₁ at 2.117 g/cm³", "family": "covalent amorphous films", "design": {"base": "C", "second": "Si", "second_percent": 22, "third": "H", "third_percent": 11, "fourth": null, "fourth_percent": 0, "packing": 77}, "nominal_atomic_percent": {"C": 67.0, "H": 11.0, "Si": 22.0}, "method": "One cell of this glass, which learned potentials quenched from the melt and DFT then relaxed. One cell's values scatter about the glass's. Springs hindered gas molecules from forming while it was hot, and where there is Si they also hinder any O from bonding to C or H. The density is an input. So fast a quench leaves far more dangling bonds than a real film has, and the composition may really crystallise or unmix. VASP then calculated the cells in r²SCAN+rVV10 at one k-point, without spin. A cell counts as relaxed if no force is over 0.15 eV/Å. A learned potential proposes how the ions follow a strain or a field, and directions in which it slides are pinned. That can leave one cell's modulus a fifth too high. The moduli are Voigt's averages, an upper bound. Neighbours are counted within 0.4 Å of the sum of their covalent radii but not across four-membered rings, and their means are over the atoms other than hydrogen. The mean bond length averages each kind of bond's median, and leaves out bonds to hydrogen. The formation energy is from the elements' crystals and molecules, whose runs had their own cutoff and k-meshes, with no correction. The electrons' responses are plain r²SCAN's. The spectrum is of independent electrons on a finer mesh, with the empty bands raised by HSE06's shift. The index is at 633 nm, from ε∞ in a finite field, with that spectrum's dispersion. A defect's absorption can pull a cell's index below √ε∞.", "check_against_measurements": {"summary": "Against measurements on deposited films, at their measured densities, this method's mean error, and its root-mean-square error in a change, were: Young's modulus 15% high and 31% (9 cases, and 4 with no value); index 31% high and 76% (10 cases, and 7 with no value); dielectric constant κ 4% low and 23% (13 cases, and 1 with no value). Over amorphous materials of all sorts, they were 1% high and 2% for 50 bond lengths, and 1% high and 13% for 53 coordination numbers. The index did no better than predicting no change. No formation energy or thermal conductivity was compared.", "properties": {"Young's modulus": {"bar": "missed, with an error in a change of 31%, against a bar of 22% and 143% for predicting no change", "least_change_taken_as_resolved": "37%"}, "dielectric constant κ": {"bar": "missed, with an error in a change of 23%, against a bar of 15% and 40% for predicting no change", "least_change_taken_as_resolved": "27%"}, "mean bond length": {"bar": "missed, with an error in a change of 2.7% among films, against a bar of 2% and 22% for predicting no change", "least_change_taken_as_resolved": "4%"}, "mean coordination number": {"bar": "missed, with an error in a change of 13% (15% among films), against a bar of 10% and 69% for predicting no change", "least_change_taken_as_resolved": "17%"}}, "failed": {"refractive index": "an error in a change of 76%, against a bar of 3.5% and 18% for predicting no change"}}, "atoms_in_the_cell": {"C": 73, "H": 12, "Si": 24}, "density_g_per_cm3": 2.117, "youngs_modulus_gpa": 156.239, "mean_coordination": 3.423, "mean_bond_length_angstrom": 1.722, "formation_energy_ev_per_atom": 0.408, "pressure_gpa": -1.793, "bulk_modulus_gpa": 90.496, "shear_modulus_gpa": 64.441, "failures": [], "structure_from_the_learned_potential": {"cubic_cell_side_angstrom": 10.703, "positions_angstrom": {"C": [[0.734, 0.786, 8.453], [10.396, 10.478, 1.18], [8.252, 2.361, 3.882], [6.993, 6.702, 3.53], [9.351, 2.02, 3.165], [7.54, 9.852, 5.596], [6.93, 8.271, 3.646], [1.347, 9.79, 6.771], [7.946, 9.789, 1.891], [2.341, 9.414, 5.901], [3.248, 4.366, 9.423], [9.432, 7.964, 2.833], [7.007, 5.063, 1.565], [9.972, 2.885, 2.112], [8.119, 8.737, 2.697], [3.481, 6.928, 0.027], [6.88, 10.443, 10.146], [7.175, 8.592, 5.141], [10.684, 6.01, 1.839], [7.853, 1.46, 4.908], [8.871, 10.367, 0.905], [1.332, 3.027, 2.623], [7.628, 3.636, 3.527], [0.267, 3.862, 2.803], [9.5, 10.519, 4.238], [6.165, 9.964, 9.105], [0.059, 5.322, 3.112], [0.546, 2.006, 1.748], [6.481, 0.908, 6.85], [6.639, 9.354, 7.83], [4.864, 5.214, 5.73], [4.266, 2.169, 2.179], [2.801, 7.928, 0.785], [0.293, 0.59, 2.359], [7.952, 4.123, 2.116], [1.068, 0.451, 7.157], [6.584, 4.743, 0.257], [8.917, 3.532, 1.273], [5.425, 6.9, 1.578], [8.302, 0.115, 4.878], [8.316, 10.586, 10.382], [3.538, 8.504, 1.864], [7.766, 3.37, 7.831], [3.229, 9.486, 2.856], [0.567, 10.493, 9.493], [0.529, 9.099, 9.433], [6.487, 6.19, 2.225], [0.85, 6.239, 10.339], [6.902, 3.528, 8.915], [5.336, 5.262, 10.484], [0.826, 1.699, 0.317], [4.639, 4.448, 9.536], [0.429, 0.422, 0.071], [0.52, 5.419, 0.67], [10.15, 7.369, 1.611], [7.066, 1.834, 5.998], [5.443, 8.736, 3.269], [6.68, 8.012, 7.473], [6.916, 10.274, 6.796], [5.43, 3.494, 8.733], [7.432, 3.917, 10.151], [9.992, 0.814, 3.397], [9.181, 3.435, 8.042], [4.876, 8.044, 2.173], [8.795, 3.593, 10.5], [6.758, 7.649, 6.108], [9.722, 3.354, 9.364], [2.667, 3.148, 8.809], [2.341, 1.065, 4.431], [7.064, 3.239, 6.457], [4.747, 6.378, 0.435], [0.404, 5.524, 6.22], [4.387, 9.623, 3.746]], "H": [[6.516, 7.255, 8.231], [4.518, 3.066, 1.61], [3.901, 1.402, 1.492], [6.533, 3.612, 3.622], [9.432, 7.304, 0.778], [4.46, 7.186, 7.803], [6.255, 0.143, 0.241], [0.856, 4.393, 0.701], [8.928, 0.164, 9.534], [6.946, 10.208, 1.904], [5.168, 1.783, 2.656], [10.697, 9.438, 1.346]], "Si": [[1.338, 5.727, 4.6], [4.276, 10.281, 9.08], [4.191, 1.945, 9.144], [10.162, 3.854, 6.405], [4.001, 6.622, 6.532], [3.618, 10.572, 5.189], [8.069, 4.368, 5.311], [1.637, 10.345, 3.35], [10.054, 7.182, 5.966], [3.283, 4.351, 4.961], [4.635, 0.84, 7.054], [10.513, 8.9, 4.154], [2.527, 7.693, 5.293], [0.558, 8.401, 7.733], [0.887, 7.973, 0.205], [1.683, 6.399, 7.304], [0.846, 2.493, 9.352], [3.042, 2.93, 6.911], [6.476, 6.051, 5.224], [2.945, 2.56, 3.433], [2.427, 5.947, 9.545], [1.329, 1.793, 5.897], [5.274, 3.751, 6.817], [8.981, 6.47, 3.911]]}}, "structure_relaxed_by_dft": {"cubic_cell_side_angstrom": 10.703, "positions_angstrom": {"C": [[0.777, 0.773, 8.46], [10.411, 10.451, 1.173], [8.241, 2.361, 3.884], [7.047, 6.708, 3.543], [9.325, 1.995, 3.15], [7.56, 9.87, 5.636], [6.996, 8.28, 3.675], [1.33, 9.765, 6.741], [7.966, 9.783, 1.881], [2.268, 9.414, 5.794], [3.237, 4.351, 9.487], [9.459, 7.967, 2.835], [7.042, 5.083, 1.569], [9.964, 2.875, 2.115], [8.146, 8.743, 2.707], [3.477, 6.904, 0.095], [6.887, 10.427, 10.135], [7.277, 8.575, 5.178], [0.003, 5.998, 1.817], [7.835, 1.477, 4.921], [8.889, 10.328, 0.878], [1.325, 3.03, 2.616], [7.669, 3.678, 3.55], [0.239, 3.847, 2.812], [9.479, 10.513, 4.244], [6.123, 9.96, 9.108], [0.007, 5.318, 3.124], [0.541, 1.995, 1.759], [6.415, 0.918, 6.838], [6.601, 9.347, 7.831], [4.832, 5.34, 5.714], [4.276, 2.112, 2.172], [2.776, 7.821, 0.911], [0.295, 0.572, 2.356], [7.985, 4.141, 2.118], [1.09, 0.435, 7.157], [6.59, 4.751, 0.269], [8.921, 3.529, 1.265], [5.46, 6.903, 1.606], [8.295, 0.145, 4.903], [8.328, 10.534, 10.345], [3.516, 8.344, 2.015], [7.752, 3.382, 7.812], [3.131, 9.17, 3.168], [0.618, 10.471, 9.5], [0.622, 9.076, 9.455], [6.529, 6.205, 2.237], [0.824, 6.226, 10.302], [6.892, 3.539, 8.907], [5.349, 5.272, 10.514], [0.816, 1.694, 0.318], [4.626, 4.456, 9.572], [0.439, 0.406, 0.07], [0.533, 5.404, 0.67], [10.159, 7.382, 1.588], [7.002, 1.855, 6.003], [5.484, 8.747, 3.332], [6.726, 8.002, 7.504], [6.868, 10.273, 6.784], [5.414, 3.535, 8.732], [7.427, 3.912, 10.143], [9.966, 0.786, 3.382], [9.176, 3.453, 8.013], [4.881, 8.017, 2.243], [8.795, 3.587, 10.482], [6.849, 7.636, 6.133], [9.716, 3.343, 9.348], [2.641, 3.156, 8.816], [2.345, 1.091, 4.428], [7.023, 3.27, 6.446], [4.767, 6.384, 0.47], [0.432, 5.548, 6.208], [4.436, 9.52, 3.905]], "H": [[6.581, 7.24, 8.267], [4.57, 2.985, 1.576], [3.897, 1.343, 1.486], [6.569, 3.66, 3.618], [9.387, 7.289, 0.797], [4.372, 7.63, 7.353], [6.298, 0.118, 0.264], [0.865, 4.374, 0.693], [8.941, 0.092, 9.485], [6.969, 10.221, 1.892], [5.169, 1.711, 2.666], [0.025, 9.412, 1.345]], "Si": [[1.328, 5.8, 4.543], [4.225, 10.276, 9.157], [4.183, 1.994, 9.178], [10.191, 3.868, 6.37], [3.792, 6.817, 6.255], [3.623, 10.614, 5.25], [8.07, 4.394, 5.333], [1.589, 10.337, 3.43], [9.964, 7.138, 6.038], [3.306, 4.385, 4.933], [4.582, 0.85, 7.149], [10.471, 8.899, 4.205], [2.539, 7.931, 4.689], [0.598, 8.362, 7.754], [0.873, 7.943, 0.255], [1.744, 6.363, 7.328], [0.843, 2.482, 9.347], [3.054, 2.92, 6.92], [6.486, 6.075, 5.229], [2.954, 2.578, 3.407], [2.422, 5.949, 9.553], [1.292, 1.813, 5.887], [5.24, 3.875, 6.829], [9.038, 6.438, 3.87]]}}, "run_times": ["melt and quenches on learned NEPs in LAMMPS, and an anneal on PET-MAD-S 1.6, 6 runs (109 atoms): 5,145 to 5,301 s each on 4 vCPUs (AMD EPYC).", "r²SCAN+rVV10 relaxation in VASP, 5 runs (109 atoms): 280 to 1,528 s each on 16 vCPUs (AMD EPYC, Intel Xeon).", "a step, with no result, 3 runs: 47 to 96 s each on 16 vCPUs (AMD EPYC, Intel Xeon).", "r²SCAN+rVV10 elastic constants in VASP, 5 runs (109 atoms): 721 to 1,153 s each on 16 vCPUs (AMD EPYC).", "HSE06 levels in VASP, 3 runs (109 atoms): 94 to 114 s each on 16 vCPUs (AMD EPYC).", "r²SCAN optical spectrum in VASP, 3 runs (109 atoms): 456 to 596 s each on 16 vCPUs (AMD EPYC, Intel Xeon)."]}